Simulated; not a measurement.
{"formula": "ZrTi2Pd9", "space_group": "P4/mmm", "property": "plasma frequency and Fermi velocity", "method": {"name": "r²SCAN", "program": "The DFT code and BoltzTraP2 26.3.1", "known_error": "In our tests on 28 metals, its plasma frequencies missed the measured ones by 13% in the median and were mostly too high, most of all in the magnets Fe and FeSn, at 1.7 and 2.6 times the measured."}, "notes": ["BoltzTraP2 interpolated the bands from 728 irreducible k-points. The sums over the Fermi surface are at 300 K, without spin–orbit coupling. The plasma frequency is Drude's, unscreened. All electrons are taken to have one mean free path λ, which isn't calculated. Correlations that make electrons heavier are left out."], "values": {"plasma_frequency_eV": 2.15, "rms_fermi_velocity_1e5_m_per_s": 2.97, "resistivity_times_mean_free_path_1e-16_ohm_m2": 39.6, "lowest_plasma_frequency_eV": 1.68, "highest_plasma_frequency_eV": 2.35, "resistivity_times_mean_free_path_along_best_axis_1e-16_ohm_m2": 35.4, "resistivity_times_mean_free_path_along_worst_axis_1e-16_ohm_m2": 52.0}, "structure": {"cell": {"a": 3.932, "c": 11.766}, "sites": [["Zr", "1a", 0, 0, 0], ["Ti", "2g", 0, 0, 0.337], ["Pd", "1c", 0.5, 0.5, 0], ["Pd", "2e", 0, 0.5, 0.5], ["Pd", "2h", 0.5, 0.5, 0.3363], ["Pd", "4i", 0, 0.5, 0.1727]], "relaxed_in": "r²SCAN", "starting_structure": "a calculated one from the Alexandria database"}, "ground_state": {"method": "r²SCAN", "program": "dft", "energy_above_hull_meV_per_atom": 16, "magnetic_order": "none"}, "notes_on_the_results": {"notes": ["The plasma frequency is 2.35 eV in the ab plane and 1.68 along c, with a root mean square of 2.15. On their own k-mesh, these sums have 0.30 states per eV and atom at the Fermi level.", "The resistivity times λ is 35.4 × 10⁻¹⁶ Ω m² in the ab plane and 52.0 along c, with a harmonic mean of 39.6."]}, "run_times": {"this_property": ["r²SCAN single point with band energies (12 atoms, 256 k-points, bands at 56 k-points): 19 s on 4 vCPUs (AMD EPYC).", "r²SCAN single point with band energies, 6 runs (12 atoms, 256 k-points): from 11 s (bands at 126 k-points) to 41 s (bands at 728 k-points) on 16 vCPUs, summing to 2.3 min.", "BoltzTraP2, band interpolation and Boltzmann transport, 4 runs (12 atoms, 8 bands): from 10 s (56 irreducible k-points) to 16 s (728 irreducible k-points) on 4 vCPUs (Intel Xeon), summing to 56 s.", "Together these used 42 vCPU-minutes."]}}